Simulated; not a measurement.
{"formula": "LaY2Ir2PtZn3", "space_group": "Amm2", "property": "optical response and colour of a metal", "method": {"name": "r²SCAN", "program": "dft", "known_error": "In our tests on 21 metals, its reflectance near 633 nm missed the measured one by 4 percentage points in the median, but by 19 to 28 in copper, TiN and AuAl₂, and in an earlier test by 38 in VN."}, "notes": ["The spectrum is that of independent particles, without local fields or spin–orbit coupling. The free electrons' damping isn't calculated, but taken as 0.1 eV. The transitions between bands are smeared by 0.1 eV, and their lifetimes, which would smooth peaks and dips, are left out.", "A reflectance is a flat surface's at normal incidence, and the colour is that of its mirror reflection in daylight. They and ε are means over polarisations. The film is free-standing and has that mean ε, and the sunlight is AM1.5G. The sphere is far smaller than the wavelength, and a value for a range is a mean over photon energy. The dip is the lowest clear local minimum from 390 to 750 nm, and its place is only rough.", "r²SCAN misplaces the f levels of La, so the transitions from or to them are unreliable.", "The lowest plasmon is taken as the first energy at which ε₁ rises through zero with an ε₂ under 2, or under 5 if that zero is sharp. The strongest peak of energy loss can lie far higher. Over 8 eV ε₁ often grazes zero, so the plasmon can be many eV wide, and another zero could have counted. Its energy hasn't been tested against measurement."], "values": {"unscreened_plasma_energy_of_free_electrons_eV": 3.45, "least_unscreened_plasma_energy_over_polarisations_eV": 2.93, "polarisation_of_plasmon_and_onset": "along a", "lowest_plasmon_eV": 13.38, "interband_onset_eV": null, "reflectance_percent": {"450 nm": 52, "550 nm": 53, "633 nm": 60, "650 nm": 61}, "permittivity_at_633_nm": {"ε1": -4.5, "ε2": 20}, "dip_in_reflectance": {"wavelength_nm": 460, "reflectance_percent": 51}, "interband_ε2": {"0.5 eV": 79, "0.75 eV": 59, "1 eV": 41, "1.25 eV": 36, "1.5 eV": 29, "2 eV": 19, "3 eV": 15, "5 eV": 7.0}, "plasmonic_quality_−ε1/ε2_at_633_nm": 0.22, "colour_CIELAB": {"L*": 79, "a*": 3, "b*": 2, "C*": 4}, "sunlight_absorbed_by_an_opaque_piece_percent": 39, "daylight_through_a_10_nm_film_percent": 25, "width_of_hyperbolic_range_eV": 0.0, "absorption_of_a_small_sphere_in_water_um2_per_um3": {"400 to 700 nm": 15, "700 to 1350 nm": 4.5}, "mean_interband_ε2_from_800_to_2500_nm": 47}, "structure": {"cell": {"a": 3.919, "b": 12.503, "c": 7.24}, "sites": [["La", "2a", 0, 0, 0], ["Y", "4d", 0, 0.205, 0.3786], ["Ir", "4e", 0.5, 0.1692, 0.0818], ["Pt", "2a", 0, 0, 0.5797], ["Zn", "2b", 0.5, 0, 0.3448], ["Zn", "4e", 0.5, 0.1282, 0.7026]], "relaxed_in": "r²SCAN", "starting_structure": "a calculated one from the Open Quantum Materials Database"}, "ground_state": {"method": "r²SCAN", "program": "dft", "energy_above_hull_meV_per_atom": 19, "magnetic_order": "none"}, "notes_on_the_results": {"notes": ["The free electrons' plasma energy is 3.45 eV (4.2 along a, 2.9 along b and 3.0 along c). The plasmon is given for light polarised along a, where the crystal conducts best. That polarisation's ε₁ first rises through zero at 1.26 eV, but with an ε₂ of 20 that is too damped to count as a plasmon. The lowest zero that is sharp, or has little loss, is the plasmon at 13.38 eV.", "For light polarised along a, the ε₂ of the transitions between bands is already over 1 at 0.3 eV, the lowest energy that is looked at, so no onset is given. A clear window, in which it stays under 1 just above the plasmon, is looked for only where the plasmon lies under 5 eV.", "At 633 nm, by axis, ε is 3.5 + 24i along a, −8.9 + 21i along b and −8.1 + 15i along c. Depending on the polarisation, it reflects 55% along a, 64% along b and 62% along c, a contrast of 9 points.", "The absorption of a small sphere of it in water has no strong, clear peak between 0.5 and 5 eV, but rises to 71 μm² per μm³ by 5 eV. The sphere's plasmon needs ε₁ near −3.5 and a small ε₂.", "From 1.26 eV to 2.45 eV, ε₁ is negative for one polarisation and positive for another, and that is the widest of several such stretches. But to count as hyperbolic it has to be larger in size than ε₂ in both, and no such range is 0.05 eV wide. Within that stretch it comes nearest at 1.60 eV, where ε is 7.5 + 22i along a, −9.3 + 30i along b and −15 + 27i along c."]}, "run_times": {"this_property": ["r²SCAN single point with independent-particle optics (9 atoms, 360 k-points, 90-point k-mesh for the optics, 152 bands, k·p interpolation between the k-points): 1.9 min on 4 vCPUs (AMD EPYC)."]}}